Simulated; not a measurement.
{"formula": "Na3Sr2EuBiAs2", "space_group": "Amm2", "property": "band gap", "method": {"name": "HSE06, without phonons or spin–orbit coupling", "program": "our DFT code", "known_error": "In our tests on three rock-salt chalcogenides of divalent europium, HSE06's gap was 1 to 1.5 eV narrower than the measured one, and we have no test on its other compounds."}, "notes": ["With divalent europium this gap depends on the code: VASP's is usually about 0.3 eV narrower than our DFT code's.", "Spin–orbit coupling, which is left out, may narrow or close this gap.", "In our tests on 266 insulators with bismuth, it took 0.45 eV off the gap in the median, and up to 1.7.", "HSE06 with spin–orbit coupling isn't set up here for magnets.", "The remaining notes are on the crystal's structure and ground state.", "r²SCAN can make the volume of a compound of divalent Eu 5% too small.", "r²SCAN puts europium's filled 4f states too high, so the real gap may be much wider than r²SCAN's.", "r²SCAN+rVV10 can choose the wrong magnetic order, or give one to a crystal that really has none."], "caution": "The crystal's structure or ground state is in some doubt; see the notes after the results.", "values": {"band_gap_eV": 0.93, "gap_type": "direct", "valence_top_at": "Γ", "conduction_bottom_at": "Γ", "least_direct_gap_eV": 0.93, "band_gap_with_spin_orbit_eV": null}, "structure": {"cell": {"a": 4.674, "b": 13.65, "c": 7.936}, "sites": [["Na", "2a", 0, 0, 0], ["Na", "4d", 0, 0.1267, 0.381], ["Sr", "4e", 0.5, 0.2157, 0.0364], ["Eu", "2b", 0.5, 0, 0.6822], ["Bi", "2b", 0.5, 0, 0.2572], ["As", "4d", 0, 0.1646, 0.7521]], "relaxed_in": "r²SCAN+rVV10", "starting_structure": "a calculated one from the Open Quantum Materials Database"}, "ground_state": {"method": "r²SCAN+rVV10", "program": "our DFT code", "energy_above_hull_meV_per_atom": 34, "band_gap_eV": 0.12, "band_gap_with_spin_orbit_eV": 0.0, "magnetic_order": "ferromagnetic", "kind_of_order_is_decided_in_this_method": false}, "notes_on_the_results": {"notes": ["Both edges belong to the majority spin.", "The remaining notes are on the crystal's structure and ground state.", "The magnetic order is undecided, since the lowest states are too close to rank with confidence.", "The gap depends on the order: in r²SCAN+rVV10 and on the same k-points, another state, with opposed spins and no net moment, has a gap that is 0.09 eV wider."]}, "run_times": {"this_property": ["Our DFT code, HSE06 single point with band energies, 3 runs (9 atoms, 45 k-points, spin-polarised): from 54 s to 95 s (both of those: bands at 7 k-points) on 16 vCPUs (Intel Xeon), summing to 3.5 min.", "Our DFT code, PBEsol+U single point, 2 runs (9 atoms, 12 k-points, spin-polarised): 12 to 13 s each on 4 vCPUs (Intel Xeon).", "Our DFT code, PBEsol+U search for the lowest filling of the orbitals (9 atoms, 12 k-points, spin-polarised, light settings): 35 s on 4 vCPUs (Intel Xeon).", "Together these used 59 vCPU-minutes."]}}